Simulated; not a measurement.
{"formula": "Sc8Ag2Sn", "space_group": "C2/m", "property": "altermagnetism and spin splitting", "method": {"name": "r²SCAN", "program": "dft", "known_error": "Its classing of a given order agreed with a second analysis for all 137 antiferromagnets in our tests, so it is as sure as the calculated order and structure."}, "notes": ["The values leave out spin–orbit coupling."], "caution": "The crystal's structure or ground state is in some doubt; see the notes after the results.", "structure": {"cell": {"a": 15.566, "b": 4.714, "c": 7.563, "beta": 116.47}, "sites": [["Sc", "4i", 0.0996, 0, 0.464], ["Sc", "4i", 0.185, 0, 0.9581], ["Sc", "4i", 0.3397, 0, 0.7724], ["Sc", "4i", 0.4479, 0, 0.2636], ["Ag", "4i", 0.2977, 0, 0.3649], ["Sn", "2a", 0, 0, 0]], "relaxed_in": "r²SCAN", "starting_structure": "a calculated one from the Alexandria database"}, "values": {"is_altermagnet": false, "largest_spin_moment_within_a_sphere_μB": 0.28}, "ground_state": {"method": "r²SCAN", "program": "dft", "energy_above_hull_meV_per_atom": 53, "magnetic_order": "antiferromagnetic"}, "notes_on_the_results": {"notes": ["In the calculated order, spins are opposed in half of the Sc2–Sc2 pairs at 2.98 Å and in none of the Sc1–Sc2 pairs at 3.36 Å. An element's sites are numbered as they come in the structure. The real crystal's pattern can be another.", "It isn't an altermagnet, since a translation takes one spin's atoms to the other's, which makes the two spins' bands the same at every k-point. None of the orders that were searched is one.", "The remaining notes are on the crystal's structure and ground state.", "DFT often gives a metal weak moments that the real one lacks, so this one's may not be real."]}}